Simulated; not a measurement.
{"material": "amorphous B₀.₇Ba₀.₃O₁.₃₅ on GaN", "family": "amorphous insulators on GaN and silicon carbide", "design": {"channel": "GaN", "host": "B", "guest": "Ba", "share": 0.3, "nitrogen": 0}, "what": "one periodic stack of amorphous B₀.₇Ba₀.₃O₁.₃₅ and GaN(0001), with two interfaces", "formula": "Ba16Ga120B36H18N120O79", "method": "Quenched from the melt with the learned potential PET-MAD, and partly relaxed in r²SCAN with the channel's inner planes held. The barriers use this stack's line-up, HSE06 edges for the channel, and dielectric-dependent PBE0 edges for the vibrating glass. The channel is two mirrored halves, whose backs are capped with hydrogen and face each other across a gap.", "check_against_measurements": {"summary": "Barriers for holes were compared with 18 photoemission values from three groups, mostly of simple oxides on GaN. A change of insulator within one group's values was 0.63 eV off, against 1.03 eV for predicting no change, but among the metal oxides alone it was hardly better than predicting no change. Barriers for electrons failed the same check (1.6 eV off, no better than no change), and oxynitrides, the interface's own dipole and the other properties are unchecked.", "properties": {"barrier for holes": {"bar": "missed, with an error in a change of 0.63 eV, where 0.5 was allowed and predicting no change gives 1.03", "least_change_taken_as_resolved": "0.65 eV"}}, "failed": {"barrier for electrons": "an error in a change of 1.63 eV, against a bar of 0.50 and 1.60 for predicting no change"}}, "known_limit": "Against 12 measured cases on GaN and SiC, ten of this method's conduction edges were within about 0.8 eV, as often high as low. MgO's was about 3 eV too low, and that of an oxide of Al and Ti 1.5 eV too high. So a change in the barrier for electrons between insulators was no better than predicting none.", "caveats": ["By our own rule, a cell is partly crystallised if its cations' strongest Bragg peak is over half a perfect crystal's. Glassy ones have 0.15 to 0.4 of it, and some lie between.", "The hybrid's gaps of these glasses can miss those of real films by about 2 eV either way. Silica's is 9.9 eV against a measured 8.9 (Afanas'ev and Stesmans, 2000), and MgO's barriers on GaN are 2.3 eV for holes and 0.1 for electrons, against a measured 1.2 and 2.8 (Supardan and colleagues, 2019)."], "quench_ps": 13.8, "partly_crystallised": false, "strongest_bragg_peak_of_the_cations": 0.199, "barriers_ev": {"electrons": 2.092, "holes": 2.421}, "r2scan_gap_at_one_k_point_ev": 2.211, "largest_force_left_ev_angstrom": 0.221, "structure_from_learned_potential": {"lattice_angstrom": [[9.567, 5.524, 0.0], [-9.567, 5.524, 0.0], [0.0, 0.0, 51.182]], "sites_fractional": [["Ga", 0.9963, 0.495, 0.548], ["Ga", 0.1712, 0.8334, 0.5487], ["Ga", 0.009, 0.0046, 0.5484], ["Ga", 0.17, 0.3379, 0.5482], ["Ga", 0.3322, 0.661, 0.5487], ["Ga", 0.3301, 0.1654, 0.5489], ["Ga", 0.5018, 0.498, 0.5474], ["Ga", 0.6715, 0.8321, 0.549], ["Ga", 0.4948, 0.9974, 0.549], ["Ga", 0.6617, 0.3338, 0.5486], ["Ga", 0.8339, 0.6692, 0.5483], ["Ga", 0.8346, 0.1726, 0.5476], ["N", 0.1651, 0.6627, 0.5362], ["N", 0.3325, 0.0005, 0.5353], ["N", 0.1686, 0.172, 0.5351], ["N", 0.3378, 0.5005, 0.5351], ["N", 0.5019, 0.8319, 0.5374], ["N", 0.4959, 0.3292, 0.5351], ["N", 0.6676, 0.6669, 0.5351], ["N", 0.8367, 0.0029, 0.5372], ["N", 0.6624, 0.1657, 0.5366], ["N", 0.8308, 0.5004, 0.5362], ["N", 0.0036, 0.834, 0.5364], ["N", 0.002, 0.3338, 0.5348], ["Ga", 0.1664, 0.666, 0.4979], ["Ga", 0.3332, 0.0005, 0.4976], ["Ga", 0.1674, 0.1679, 0.4975], ["Ga", 0.3339, 0.4999, 0.4974], ["Ga", 0.5003, 0.8329, 0.4983], ["Ga", 0.499, 0.3323, 0.4975], ["Ga", 0.6667, 0.6666, 0.4974], ["Ga", 0.8341, 0.0004, 0.4982], ["Ga", 0.6655, 0.1665, 0.498], ["Ga", 0.8328, 0.5001, 0.4978], ["Ga", 0.0008, 0.8334, 0.4979], ["Ga", 0.0008, 0.3336, 0.4972], ["N", 0.0, 0.5, 0.4849], ["N", 0.1667, 0.8333, 0.4849], ["N", 0.0, 0.0, 0.4849], ["N", 0.1667, 0.3333, 0.4849], ["N", 0.3333, 0.6667, 0.4849], ["N", 0.3333, 0.1667, 0.4849], ["N", 0.5, 0.5, 0.4849], ["N", 0.6667, 0.8333, 0.4849], ["N", 0.5, 0.0, 0.4849], ["N", 0.6667, 0.3333, 0.4849], ["N", 0.8333, 0.6667, 0.4849], ["N", 0.8333, 0.1667, 0.4849], ["Ga", 0.0, 0.5, 0.4467], ["Ga", 0.1667, 0.8333, 0.4467], ["Ga", 0.0, 0.0, 0.4467], ["Ga", 0.1667, 0.3333, 0.4467], ["Ga", 0.3333, 0.6667, 0.4467], ["Ga", 0.3333, 0.1667, 0.4467], ["Ga", 0.5, 0.5, 0.4467], ["Ga", 0.6667, 0.8333, 0.4467], ["Ga", 0.5, 0.0, 0.4467], ["Ga", 0.6667, 0.3333, 0.4467], ["Ga", 0.8333, 0.6667, 0.4467], ["Ga", 0.8333, 0.1667, 0.4467], ["N", 0.1667, 0.6667, 0.4342], ["N", 0.3333, 1.0, 0.4342], ["N", 0.1667, 0.1667, 0.4342], ["N", 0.3333, 0.5, 0.4342], ["N", 0.5, 0.8333, 0.4342], ["N", 0.5, 0.3333, 0.4342], ["N", 0.6667, 0.6667, 0.4342], ["N", 0.8333, 1.0, 0.4342], ["N", 0.6667, 0.1667, 0.4342], ["N", 0.8333, 0.5, 0.4342], ["N", 0.0, 0.8333, 0.4342], ["N", 1.0, 0.3333, 0.4342], ["Ga", 0.1667, 0.6667, 0.396], ["Ga", 0.3333, 1.0, 0.396], ["Ga", 0.1667, 0.1667, 0.396], ["Ga", 0.3333, 0.5, 0.396], ["Ga", 0.5, 0.8333, 0.396], ["Ga", 0.5, 0.3333, 0.396], ["Ga", 0.6667, 0.6667, 0.396], ["Ga", 0.8333, 1.0, 0.396], ["Ga", 0.6667, 0.1667, 0.396], ["Ga", 0.8333, 0.5, 0.396], ["Ga", 0.0, 0.8333, 0.396], ["Ga", 1.0, 0.3333, 0.396], ["N", 0.0, 0.5, 0.3835], ["N", 0.1667, 0.8333, 0.3835], ["N", 0.0, 0.0, 0.3835], ["N", 0.1667, 0.3333, 0.3835], ["N", 0.3333, 0.6667, 0.3835], ["N", 0.3333, 0.1667, 0.3835], ["N", 0.5, 0.5, 0.3835], ["N", 0.6667, 0.8333, 0.3835], ["N", 0.5, 0.0, 0.3835], ["N", 0.6667, 0.3333, 0.3835], ["N", 0.8333, 0.6667, 0.3835], ["N", 0.8333, 0.1667, 0.3835], ["Ga", 0.0, 0.5, 0.3452], ["Ga", 0.1667, 0.8333, 0.3452], ["Ga", 0.0, 0.0, 0.3452], ["Ga", 0.1667, 0.3333, 0.3452], ["Ga", 0.3333, 0.6667, 0.3452], ["Ga", 0.3333, 0.1667, 0.3452], ["Ga", 0.5, 0.5, 0.3452], ["Ga", 0.6667, 0.8333, 0.3452], ["Ga", 0.5, 0.0, 0.3452], ["Ga", 0.6667, 0.3333, 0.3452], ["Ga", 0.8333, 0.6667, 0.3452], ["Ga", 0.8333, 0.1667, 0.3452], ["N", 0.1667, 0.6667, 0.3327], ["N", 0.3333, 1.0, 0.3327], ["N", 0.1667, 0.1667, 0.3327], ["N", 0.3333, 0.5, 0.3327], ["N", 0.5, 0.8333, 0.3327], ["N", 0.5, 0.3333, 0.3327], ["N", 0.6667, 0.6667, 0.3327], ["N", 0.8333, 1.0, 0.3327], ["N", 0.6667, 0.1667, 0.3327], ["N", 0.8333, 0.5, 0.3327], ["N", 0.0, 0.8333, 0.3327], ["N", 1.0, 0.3333, 0.3327], ["H", 0.3333, 1.0, 0.3128], ["H", 0.1667, 0.1667, 0.3128], ["H", 0.3333, 0.5, 0.3128], ["H", 0.5, 0.8333, 0.3128], ["H", 0.6667, 0.6667, 0.3128], ["H", 0.6667, 0.1667, 0.3128], ["H", 0.8333, 0.5, 0.3128], ["H", 0.0, 0.8333, 0.3128], ["H", 1.0, 0.3333, 0.3128], ["Ga", 0.9988, 0.4952, 0.9998], ["Ga", 0.1619, 0.8337, 0.9997], ["Ga", 0.0019, 0.9961, 0.0001], ["Ga", 0.1655, 0.3276, 0.0001], ["Ga", 0.3342, 0.66, 0.9987], ["Ga", 0.3345, 0.1631, 0.9998], ["Ga", 0.4984, 0.5005, 0.0011], ["Ga", 0.6694, 0.8297, 0.0], ["Ga", 0.495, 0.9983, 0.9999], ["Ga", 0.6658, 0.3326, 0.0016], ["Ga", 0.8277, 0.6642, 0.0001], ["Ga", 0.8346, 0.1688, 0.0013], ["N", 0.1673, 0.6659, 0.0101], ["N", 0.329, 0.9953, 0.0133], ["N", 0.1683, 0.1628, 0.0125], ["N", 0.3285, 0.495, 0.0133], ["N", 0.5, 0.8313, 0.0107], ["N", 0.499, 0.333, 0.0125], ["N", 0.6636, 0.6641, 0.014], ["N", 0.8356, 0.0011, 0.0118], ["N", 0.6645, 0.1636, 0.0128], ["N", 0.8349, 0.5004, 0.0124], ["N", 0.9951, 0.8279, 0.0132], ["N", 0.0022, 0.3327, 0.0132], ["Ga", 0.1671, 0.6669, 0.0497], ["Ga", 0.3326, 0.9995, 0.0508], ["Ga", 0.1672, 0.1662, 0.0505], ["Ga", 0.3324, 0.4993, 0.0509], ["Ga", 0.5, 0.8329, 0.0499], ["Ga", 0.4995, 0.3333, 0.0507], ["Ga", 0.6665, 0.6663, 0.0512], ["Ga", 0.834, 0.0001, 0.0504], ["Ga", 0.6662, 0.166, 0.0509], ["Ga", 0.8341, 0.5008, 0.0506], ["Ga", 0.9994, 0.8325, 0.0508], ["Ga", 0.001, 0.3336, 0.051], ["N", 0.0, 0.5, 0.0632], ["N", 0.1667, 0.8333, 0.0632], ["N", 0.0, 0.0, 0.0632], ["N", 0.1667, 0.3333, 0.0632], ["N", 0.3333, 0.6667, 0.0632], ["N", 0.3333, 0.1667, 0.0632], ["N", 0.5, 0.5, 0.0632], ["N", 0.6667, 0.8333, 0.0632], ["N", 0.5, 0.0, 0.0632], ["N", 0.6667, 0.3333, 0.0632], ["N", 0.8333, 0.6667, 0.0632], ["N", 0.8333, 0.1667, 0.0632], ["Ga", 0.0, 0.5, 0.1015], ["Ga", 0.1667, 0.8333, 0.1015], ["Ga", 0.0, 0.0, 0.1015], ["Ga", 0.1667, 0.3333, 0.1015], ["Ga", 0.3333, 0.6667, 0.1015], ["Ga", 0.3333, 0.1667, 0.1015], ["Ga", 0.5, 0.5, 0.1015], ["Ga", 0.6667, 0.8333, 0.1015], ["Ga", 0.5, 0.0, 0.1015], ["Ga", 0.6667, 0.3333, 0.1015], ["Ga", 0.8333, 0.6667, 0.1015], ["Ga", 0.8333, 0.1667, 0.1015], ["N", 0.1667, 0.6667, 0.114], ["N", 0.3333, 1.0, 0.114], ["N", 0.1667, 0.1667, 0.114], ["N", 0.3333, 0.5, 0.114], ["N", 0.5, 0.8333, 0.114], ["N", 0.5, 0.3333, 0.114], ["N", 0.6667, 0.6667, 0.114], ["N", 0.8333, 1.0, 0.114], ["N", 0.6667, 0.1667, 0.114], ["N", 0.8333, 0.5, 0.114], ["N", 0.0, 0.8333, 0.114], ["N", 1.0, 0.3333, 0.114], ["Ga", 0.1667, 0.6667, 0.1522], ["Ga", 0.3333, 1.0, 0.1522], ["Ga", 0.1667, 0.1667, 0.1522], ["Ga", 0.3333, 0.5, 0.1522], ["Ga", 0.5, 0.8333, 0.1522], ["Ga", 0.5, 0.3333, 0.1522], ["Ga", 0.6667, 0.6667, 0.1522], ["Ga", 0.8333, 1.0, 0.1522], ["Ga", 0.6667, 0.1667, 0.1522], ["Ga", 0.8333, 0.5, 0.1522], ["Ga", 0.0, 0.8333, 0.1522], ["Ga", 1.0, 0.3333, 0.1522], ["N", 0.0, 0.5, 0.1647], ["N", 0.1667, 0.8333, 0.1647], ["N", 0.0, 0.0, 0.1647], ["N", 0.1667, 0.3333, 0.1647], ["N", 0.3333, 0.6667, 0.1647], ["N", 0.3333, 0.1667, 0.1647], ["N", 0.5, 0.5, 0.1647], ["N", 0.6667, 0.8333, 0.1647], ["N", 0.5, 0.0, 0.1647], ["N", 0.6667, 0.3333, 0.1647], ["N", 0.8333, 0.6667, 0.1647], ["N", 0.8333, 0.1667, 0.1647], ["Ga", 0.0, 0.5, 0.203], ["Ga", 0.1667, 0.8333, 0.203], ["Ga", 0.0, 0.0, 0.203], ["Ga", 0.1667, 0.3333, 0.203], ["Ga", 0.3333, 0.6667, 0.203], ["Ga", 0.3333, 0.1667, 0.203], ["Ga", 0.5, 0.5, 0.203], ["Ga", 0.6667, 0.8333, 0.203], ["Ga", 0.5, 0.0, 0.203], ["Ga", 0.6667, 0.3333, 0.203], ["Ga", 0.8333, 0.6667, 0.203], ["Ga", 0.8333, 0.1667, 0.203], ["N", 0.1667, 0.6667, 0.2155], ["N", 0.3333, 1.0, 0.2155], ["N", 0.1667, 0.1667, 0.2155], ["N", 0.3333, 0.5, 0.2155], ["N", 0.5, 0.8333, 0.2155], ["N", 0.5, 0.3333, 0.2155], ["N", 0.6667, 0.6667, 0.2155], ["N", 0.8333, 1.0, 0.2155], ["N", 0.6667, 0.1667, 0.2155], ["N", 0.8333, 0.5, 0.2155], ["N", 0.0, 0.8333, 0.2155], ["N", 1.0, 0.3333, 0.2155], ["H", 0.3333, 1.0, 0.2354], ["H", 0.1667, 0.1667, 0.2354], ["H", 0.3333, 0.5, 0.2354], ["H", 0.5, 0.8333, 0.2354], ["H", 0.6667, 0.6667, 0.2354], ["H", 0.6667, 0.1667, 0.2354], ["H", 0.8333, 0.5, 0.2354], ["H", 0.0, 0.8333, 0.2354], ["H", 1.0, 0.3333, 0.2354], ["O", 0.3124, 0.6888, 0.6808], ["O", 0.1295, 0.9642, 0.9258], ["B", 0.0999, 0.9347, 0.9525], ["B", 0.5527, 0.2041, 0.8317], ["O", 0.012, 0.2543, 0.7137], ["O", 0.7044, 0.7004, 0.6221], ["B", 0.0243, 0.6464, 0.7059], ["O", 0.7961, 0.5415, 0.7758], ["O", 0.0673, 0.6487, 0.6791], ["O", 0.8447, 0.2033, 0.9653], ["O", 0.7962, 0.6666, 0.9649], ["O", 0.1477, 0.6499, 0.7174], ["B", 0.1612, 0.2392, 0.8013], ["B", 0.9082, 0.1289, 0.699], ["O", 0.9644, 0.2508, 0.8643], ["O", 0.7649, 0.109, 0.6954], ["O", 0.981, 0.4591, 0.9633], ["O", 0.3084, 0.4371, 0.9332], ["B", 0.8872, 0.334, 0.5965], ["O", 0.3969, 0.8781, 0.7674], ["B", 0.7803, 0.0748, 0.6697], ["Ba", 0.5155, 0.4093, 0.7864], ["O", 0.6557, 0.7121, 0.7352], ["O", 0.5396, 0.1942, 0.9326], ["B", 0.7431, 0.7123, 0.9002], ["O", 0.1437, 0.8494, 0.9636], ["B", 0.7397, 0.7356, 0.9533], ["O", 0.6342, 0.3452, 0.5844], ["O", 0.0686, 0.1304, 0.8121], ["O", 0.0221, 0.9828, 0.9645], ["Ba", 0.0717, 0.6267, 0.6236], ["O", 0.5147, 0.2175, 0.7171], ["B", 0.375, 0.5292, 0.9547], ["B", 0.6212, 0.5699, 0.6343], ["Ba", 0.9945, 0.939, 0.8487], ["O", 0.307, 0.1528, 0.5847], ["O", 0.8231, 0.6861, 0.5843], ["O", 0.4883, 0.8162, 0.8035], ["O", 0.274, 0.8194, 0.8079], ["B", 0.4528, 0.1188, 0.9547], ["O", 0.496, 0.6684, 0.7713], ["O", 0.4604, 0.9728, 0.5848], ["B", 0.0426, 0.3634, 0.8798], ["O", 0.7571, 0.0772, 0.8873], ["O", 0.8004, 0.3148, 0.931], ["O", 0.4689, 0.0875, 0.6768], ["Ba", 0.901, 0.8316, 0.7561], ["B", 0.4667, 0.1913, 0.6899], ["Ba", 0.4045, 0.3526, 0.8809], ["O", 0.4402, 0.4953, 0.7397], ["O", 0.3258, 0.6162, 0.9628], ["O", 0.4783, 0.2006, 0.7635], ["O", 0.7011, 0.8248, 0.9649], ["O", 0.1788, 0.3673, 0.5839], ["O", 0.6876, 0.3433, 0.9662], ["O", 0.0512, 0.0301, 0.5836], ["O", 0.3639, 0.1587, 0.9643], ["O", 0.2998, 0.6832, 0.8867], ["B", 0.1803, 0.1088, 0.5969], ["O", 0.8705, 0.3285, 0.6225], ["O", 0.0574, 0.825, 0.8107], ["O", 0.4793, 0.519, 0.9661], ["O", 0.4785, 0.0194, 0.9646], ["B", 0.1924, 0.6627, 0.6903], ["O", 0.2564, 0.3542, 0.7923], ["O", 0.5538, 0.5669, 0.656], ["O", 0.7132, 0.8612, 0.7881], ["Ba", 0.4802, 0.75, 0.6284], ["B", 0.6659, 0.2841, 0.9428], ["B", 0.2447, 0.4936, 0.5966], ["Ba", 0.5027, 0.9239, 0.7039], ["O", 0.1587, 0.1978, 0.9229], ["O", 0.1809, 0.0872, 0.8853], ["B", 0.7416, 0.7308, 0.5955], ["Ba", 0.854, 0.0317, 0.9279], ["Ba", 0.5598, 0.8501, 0.8607], ["O", 0.1854, 0.8853, 0.7709], ["O", 0.3323, 0.8697, 0.6228], ["O", 0.4395, 0.2877, 0.6801], ["O", 0.3472, 0.0018, 0.7359], ["O", 0.424, 0.5785, 0.868], ["O", 0.7866, 0.8103, 0.8822], ["O", 0.7001, 0.8207, 0.5852], ["O", 0.2406, 0.5023, 0.6233], ["O", 0.603, 0.1261, 0.8276], ["O", 0.8328, 0.2057, 0.583], ["B", 0.3073, 0.9225, 0.7582], ["O", 0.747, 0.379, 0.8891], ["B", 0.3047, 0.5724, 0.8771], ["Ba", 0.8212, 0.1314, 0.7991], ["O", 0.5279, 0.4949, 0.5831], ["B", 0.5914, 0.4313, 0.5949], ["B", 0.3296, 0.8909, 0.5968], ["O", 0.6082, 0.4495, 0.6224], ["B", 0.8689, 0.4825, 0.7759], ["O", 0.9377, 0.4196, 0.777], ["B", 0.5756, 0.7866, 0.7867], ["B", 0.8375, 0.119, 0.8658], ["B", 0.534, 0.628, 0.7472], ["B", 0.8825, 0.3314, 0.9554], ["O", 0.6968, 0.5695, 0.8938], ["Ba", 0.2718, 0.3311, 0.6541], ["O", 0.1844, 0.4333, 0.876], ["O", 0.9168, 0.6454, 0.7163], ["B", 0.8636, 0.4057, 0.9064], ["O", 0.3179, 0.6244, 0.5842], ["O", 0.9626, 0.4621, 0.5835], ["Ba", 0.1816, 0.4529, 0.7494], ["O", 0.8953, 0.5541, 0.9126], ["Ba", 0.9092, 0.0829, 0.6172], ["Ba", 0.5586, 0.1604, 0.6273], ["Ba", 0.1667, 0.6721, 0.9274], ["B", 0.1601, 0.0821, 0.9109], ["B", 0.9824, 0.1519, 0.7336], ["O", 0.8129, 0.0357, 0.8444], ["O", 0.1709, 0.1368, 0.6223], ["B", 0.7764, 0.5099, 0.8975], ["O", 0.5017, 0.2834, 0.8351], ["O", 0.9871, 0.4037, 0.9001], ["B", 0.4496, 0.148, 0.7397], ["O", 0.0092, 0.1722, 0.7587], ["O", 0.9077, 0.0293, 0.719], ["O", 0.2017, 0.828, 0.584], ["O", 0.7344, 0.7438, 0.9261], ["O", 0.6852, 0.0101, 0.6514], ["B", 0.2059, 0.3045, 0.9414], ["Ba", 0.6326, 0.5166, 0.7024], ["B", 0.1655, 0.8404, 0.7978], ["O", 0.1452, 0.2855, 0.9649], ["O", 0.9245, 0.1111, 0.6708], ["B", 0.3845, 0.8358, 0.7934]]}, "structure_after_r2scan": {"lattice_angstrom": [[9.567, 5.524, 0.0], [-9.567, 5.524, 0.0], [0.0, 0.0, 51.182]], "sites_fractional": [["Ga", 0.9966, 0.4963, 0.548], ["Ga", 0.1716, 0.8343, 0.5487], ["Ga", 0.009, 0.0055, 0.5485], ["Ga", 0.1701, 0.3386, 0.5482], ["Ga", 0.3319, 0.6614, 0.548], ["Ga", 0.3302, 0.1657, 0.5484], ["Ga", 0.5019, 0.4985, 0.547], ["Ga", 0.6721, 0.8327, 0.5484], ["Ga", 0.495, 0.9977, 0.5491], ["Ga", 0.6616, 0.3342, 0.5486], ["Ga", 0.8348, 0.67, 0.5478], ["Ga", 0.8347, 0.1737, 0.5478], ["N", 0.1652, 0.6639, 0.5361], ["N", 0.3333, 0.0009, 0.5353], ["N", 0.1687, 0.1728, 0.5351], ["N", 0.3376, 0.5005, 0.5349], ["N", 0.5022, 0.8324, 0.5372], ["N", 0.4963, 0.3298, 0.535], ["N", 0.6681, 0.6674, 0.5348], ["N", 0.8373, 0.0042, 0.5372], ["N", 0.6626, 0.1662, 0.5367], ["N", 0.831, 0.5005, 0.5361], ["N", 0.0046, 0.8356, 0.5363], ["N", 0.0024, 0.3349, 0.5349], ["Ga", 0.1662, 0.6663, 0.4978], ["Ga", 0.3334, 0.0005, 0.4976], ["Ga", 0.1674, 0.1681, 0.4975], ["Ga", 0.3338, 0.4997, 0.4973], ["Ga", 0.5004, 0.8333, 0.4982], ["Ga", 0.4991, 0.3324, 0.4974], ["Ga", 0.6667, 0.6667, 0.4972], ["Ga", 0.8343, 0.0009, 0.4981], ["Ga", 0.6654, 0.1666, 0.498], ["Ga", 0.8328, 0.5001, 0.4978], ["Ga", 0.0011, 0.8339, 0.4979], ["Ga", 0.0009, 0.3338, 0.4973], ["N", 0.0, 0.5, 0.4849], ["N", 0.1667, 0.8333, 0.4849], ["N", 0.0, 0.0, 0.4849], ["N", 0.1667, 0.3333, 0.4849], ["N", 0.3333, 0.6667, 0.4849], ["N", 0.3333, 0.1667, 0.4849], ["N", 0.5, 0.5, 0.4849], ["N", 0.6667, 0.8333, 0.4849], ["N", 0.5, 0.0, 0.4849], ["N", 0.6667, 0.3333, 0.4849], ["N", 0.8333, 0.6667, 0.4849], ["N", 0.8333, 0.1667, 0.4849], ["Ga", 0.0, 0.5, 0.4467], ["Ga", 0.1667, 0.8333, 0.4467], ["Ga", 0.0, 0.0, 0.4467], ["Ga", 0.1667, 0.3333, 0.4467], ["Ga", 0.3333, 0.6667, 0.4467], ["Ga", 0.3333, 0.1667, 0.4467], ["Ga", 0.5, 0.5, 0.4467], ["Ga", 0.6667, 0.8333, 0.4467], ["Ga", 0.5, 0.0, 0.4467], ["Ga", 0.6667, 0.3333, 0.4467], ["Ga", 0.8333, 0.6667, 0.4467], ["Ga", 0.8333, 0.1667, 0.4467], ["N", 0.1667, 0.6667, 0.4342], ["N", 0.3333, 1.0, 0.4342], ["N", 0.1667, 0.1667, 0.4342], ["N", 0.3333, 0.5, 0.4342], ["N", 0.5, 0.8333, 0.4342], ["N", 0.5, 0.3333, 0.4342], ["N", 0.6667, 0.6667, 0.4342], ["N", 0.8333, 1.0, 0.4342], ["N", 0.6667, 0.1667, 0.4342], ["N", 0.8333, 0.5, 0.4342], ["N", 0.0, 0.8333, 0.4342], ["N", 1.0, 0.3333, 0.4342], ["Ga", 0.1667, 0.6667, 0.396], ["Ga", 0.3333, 1.0, 0.396], ["Ga", 0.1667, 0.1667, 0.396], ["Ga", 0.3333, 0.5, 0.396], ["Ga", 0.5, 0.8333, 0.396], ["Ga", 0.5, 0.3333, 0.396], ["Ga", 0.6667, 0.6667, 0.396], ["Ga", 0.8333, 1.0, 0.396], ["Ga", 0.6667, 0.1667, 0.396], ["Ga", 0.8333, 0.5, 0.396], ["Ga", 0.0, 0.8333, 0.396], ["Ga", 1.0, 0.3333, 0.396], ["N", 0.0, 0.5, 0.3835], ["N", 0.1667, 0.8333, 0.3835], ["N", 0.0, 0.0, 0.3835], ["N", 0.1667, 0.3333, 0.3835], ["N", 0.3333, 0.6667, 0.3835], ["N", 0.3333, 0.1667, 0.3835], ["N", 0.5, 0.5, 0.3835], ["N", 0.6667, 0.8333, 0.3835], ["N", 0.5, 0.0, 0.3835], ["N", 0.6667, 0.3333, 0.3835], ["N", 0.8333, 0.6667, 0.3835], ["N", 0.8333, 0.1667, 0.3835], ["Ga", 0.0, 0.5, 0.3452], ["Ga", 0.1667, 0.8333, 0.3452], ["Ga", 0.0, 0.0, 0.3452], ["Ga", 0.1667, 0.3333, 0.3452], ["Ga", 0.3333, 0.6667, 0.3452], ["Ga", 0.3333, 0.1667, 0.3452], ["Ga", 0.5, 0.5, 0.3452], ["Ga", 0.6667, 0.8333, 0.3452], ["Ga", 0.5, 0.0, 0.3452], ["Ga", 0.6667, 0.3333, 0.3452], ["Ga", 0.8333, 0.6667, 0.3452], ["Ga", 0.8333, 0.1667, 0.3452], ["N", 0.1667, 0.6667, 0.3327], ["N", 0.3333, 1.0, 0.3327], ["N", 0.1667, 0.1667, 0.3327], ["N", 0.3333, 0.5, 0.3327], ["N", 0.5, 0.8333, 0.3327], ["N", 0.5, 0.3333, 0.3327], ["N", 0.6667, 0.6667, 0.3327], ["N", 0.8333, 1.0, 0.3327], ["N", 0.6667, 0.1667, 0.3327], ["N", 0.8333, 0.5, 0.3327], ["N", 0.0, 0.8333, 0.3327], ["N", 1.0, 0.3333, 0.3327], ["H", 0.3333, 1.0, 0.3128], ["H", 0.1667, 0.1667, 0.3128], ["H", 0.3333, 0.5, 0.3128], ["H", 0.5, 0.8333, 0.3128], ["H", 0.6667, 0.6667, 0.3128], ["H", 0.6667, 0.1667, 0.3128], ["H", 0.8333, 0.5, 0.3128], ["H", 0.0, 0.8333, 0.3128], ["H", 1.0, 0.3333, 0.3128], ["Ga", 0.9991, 0.497, 0.9996], ["Ga", 0.1627, 0.8359, 0.9997], ["Ga", 0.0029, 0.9982, 0.9997], ["Ga", 0.1657, 0.3293, 0.0004], ["Ga", 0.3348, 0.6621, 0.9988], ["Ga", 0.3354, 0.1653, 0.9998], ["Ga", 0.4987, 0.5023, 0.0009], ["Ga", 0.6701, 0.8318, 0.9999], ["Ga", 0.4958, 0.0001, 0.9996], ["Ga", 0.6663, 0.3344, 0.0016], ["Ga", 0.8287, 0.6666, 0.9997], ["Ga", 0.8349, 0.1708, 0.0009], ["N", 0.1677, 0.6675, 0.01], ["N", 0.3302, 0.9974, 0.0132], ["N", 0.1689, 0.1645, 0.0124], ["N", 0.3293, 0.497, 0.0132], ["N", 0.5008, 0.8333, 0.0106], ["N", 0.4996, 0.335, 0.0125], ["N", 0.6644, 0.6658, 0.0138], ["N", 0.8368, 0.0034, 0.0115], ["N", 0.6651, 0.1653, 0.0127], ["N", 0.8354, 0.5023, 0.0122], ["N", 0.9959, 0.8301, 0.0131], ["N", 0.0025, 0.3345, 0.0131], ["Ga", 0.167, 0.6671, 0.0498], ["Ga", 0.3328, 0.9998, 0.0508], ["Ga", 0.1673, 0.1663, 0.0505], ["Ga", 0.3326, 0.4995, 0.0509], ["Ga", 0.5001, 0.8334, 0.0499], ["Ga", 0.4995, 0.3336, 0.0507], ["Ga", 0.6666, 0.6665, 0.0511], ["Ga", 0.8343, 0.0006, 0.0503], ["Ga", 0.6662, 0.1662, 0.0508], ["Ga", 0.8341, 0.5013, 0.0505], ["Ga", 0.9992, 0.8328, 0.0507], ["Ga", 0.0008, 0.3338, 0.0509], ["N", 0.0, 0.5, 0.0632], ["N", 0.1667, 0.8333, 0.0632], ["N", 0.0, 0.0, 0.0632], ["N", 0.1667, 0.3333, 0.0632], ["N", 0.3333, 0.6667, 0.0632], ["N", 0.3333, 0.1667, 0.0632], ["N", 0.5, 0.5, 0.0632], ["N", 0.6667, 0.8333, 0.0632], ["N", 0.5, 0.0, 0.0632], ["N", 0.6667, 0.3333, 0.0632], ["N", 0.8333, 0.6667, 0.0632], ["N", 0.8333, 0.1667, 0.0632], ["Ga", 0.0, 0.5, 0.1015], ["Ga", 0.1667, 0.8333, 0.1015], ["Ga", 0.0, 0.0, 0.1015], ["Ga", 0.1667, 0.3333, 0.1015], ["Ga", 0.3333, 0.6667, 0.1015], ["Ga", 0.3333, 0.1667, 0.1015], ["Ga", 0.5, 0.5, 0.1015], ["Ga", 0.6667, 0.8333, 0.1015], ["Ga", 0.5, 0.0, 0.1015], ["Ga", 0.6667, 0.3333, 0.1015], ["Ga", 0.8333, 0.6667, 0.1015], ["Ga", 0.8333, 0.1667, 0.1015], ["N", 0.1667, 0.6667, 0.114], ["N", 0.3333, 1.0, 0.114], ["N", 0.1667, 0.1667, 0.114], ["N", 0.3333, 0.5, 0.114], ["N", 0.5, 0.8333, 0.114], ["N", 0.5, 0.3333, 0.114], ["N", 0.6667, 0.6667, 0.114], ["N", 0.8333, 1.0, 0.114], ["N", 0.6667, 0.1667, 0.114], ["N", 0.8333, 0.5, 0.114], ["N", 0.0, 0.8333, 0.114], ["N", 1.0, 0.3333, 0.114], ["Ga", 0.1667, 0.6667, 0.1522], ["Ga", 0.3333, 1.0, 0.1522], ["Ga", 0.1667, 0.1667, 0.1522], ["Ga", 0.3333, 0.5, 0.1522], ["Ga", 0.5, 0.8333, 0.1522], ["Ga", 0.5, 0.3333, 0.1522], ["Ga", 0.6667, 0.6667, 0.1522], ["Ga", 0.8333, 1.0, 0.1522], ["Ga", 0.6667, 0.1667, 0.1522], ["Ga", 0.8333, 0.5, 0.1522], ["Ga", 0.0, 0.8333, 0.1522], ["Ga", 1.0, 0.3333, 0.1522], ["N", 0.0, 0.5, 0.1647], ["N", 0.1667, 0.8333, 0.1647], ["N", 0.0, 0.0, 0.1647], ["N", 0.1667, 0.3333, 0.1647], ["N", 0.3333, 0.6667, 0.1647], ["N", 0.3333, 0.1667, 0.1647], ["N", 0.5, 0.5, 0.1647], ["N", 0.6667, 0.8333, 0.1647], ["N", 0.5, 0.0, 0.1647], ["N", 0.6667, 0.3333, 0.1647], ["N", 0.8333, 0.6667, 0.1647], ["N", 0.8333, 0.1667, 0.1647], ["Ga", 0.0, 0.5, 0.203], ["Ga", 0.1667, 0.8333, 0.203], ["Ga", 0.0, 0.0, 0.203], ["Ga", 0.1667, 0.3333, 0.203], ["Ga", 0.3333, 0.6667, 0.203], ["Ga", 0.3333, 0.1667, 0.203], ["Ga", 0.5, 0.5, 0.203], ["Ga", 0.6667, 0.8333, 0.203], ["Ga", 0.5, 0.0, 0.203], ["Ga", 0.6667, 0.3333, 0.203], ["Ga", 0.8333, 0.6667, 0.203], ["Ga", 0.8333, 0.1667, 0.203], ["N", 0.1667, 0.6667, 0.2155], ["N", 0.3333, 1.0, 0.2155], ["N", 0.1667, 0.1667, 0.2155], ["N", 0.3333, 0.5, 0.2155], ["N", 0.5, 0.8333, 0.2155], ["N", 0.5, 0.3333, 0.2155], ["N", 0.6667, 0.6667, 0.2155], ["N", 0.8333, 1.0, 0.2155], ["N", 0.6667, 0.1667, 0.2155], ["N", 0.8333, 0.5, 0.2155], ["N", 0.0, 0.8333, 0.2155], ["N", 1.0, 0.3333, 0.2155], ["H", 0.3333, 1.0, 0.2354], ["H", 0.1667, 0.1667, 0.2354], ["H", 0.3333, 0.5, 0.2354], ["H", 0.5, 0.8333, 0.2354], ["H", 0.6667, 0.6667, 0.2354], ["H", 0.6667, 0.1667, 0.2354], ["H", 0.8333, 0.5, 0.2354], ["H", 0.0, 0.8333, 0.2354], ["H", 1.0, 0.3333, 0.2354], ["O", 0.2834, 0.6598, 0.6929], ["O", 0.1458, 0.9763, 0.9263], ["B", 0.1072, 0.9425, 0.9525], ["B", 0.5268, 0.2044, 0.8324], ["O", 0.0012, 0.2668, 0.7153], ["O", 0.7132, 0.7055, 0.6217], ["B", 0.0022, 0.6645, 0.7068], ["O", 0.7776, 0.5534, 0.7724], ["O", 0.0547, 0.6489, 0.682], ["O", 0.8443, 0.2074, 0.9648], ["O", 0.8008, 0.6721, 0.9645], ["O", 0.1165, 0.6762, 0.7226], ["B", 0.1607, 0.3006, 0.8046], ["B", 0.9137, 0.1329, 0.701], ["O", 0.9601, 0.2053, 0.8744], ["O", 0.7629, 0.0866, 0.6976], ["O", 0.9802, 0.4631, 0.9629], ["O", 0.3108, 0.4442, 0.9328], ["B", 0.8886, 0.3386, 0.5965], ["O", 0.3716, 0.8722, 0.7626], ["B", 0.7867, 0.0647, 0.6715], ["Ba", 0.4969, 0.4098, 0.7842], ["O", 0.6323, 0.7326, 0.7295], ["O", 0.5384, 0.1964, 0.9321], ["B", 0.7783, 0.7362, 0.9015], ["O", 0.1472, 0.8542, 0.9637], ["B", 0.74, 0.7382, 0.953], ["O", 0.6353, 0.348, 0.5843], ["O", 0.0658, 0.202, 0.8173], ["O", 0.0253, 0.9872, 0.964], ["Ba", 0.0758, 0.6309, 0.6242], ["O", 0.4887, 0.2304, 0.7139], ["B", 0.3777, 0.5349, 0.9546], ["B", 0.6244, 0.5763, 0.6335], ["Ba", 0.0242, 0.9934, 0.8504], ["O", 0.3072, 0.1528, 0.584], ["O", 0.8265, 0.6886, 0.5836], ["O", 0.4821, 0.8405, 0.7994], ["O", 0.2772, 0.859, 0.8053], ["B", 0.4531, 0.1214, 0.9545], ["O", 0.485, 0.6869, 0.7677], ["O", 0.4625, 0.972, 0.585], ["B", 0.0372, 0.342, 0.8827], ["O", 0.7182, 0.051, 0.8881], ["O", 0.7986, 0.3201, 0.9305], ["O", 0.4814, 0.0735, 0.6797], ["Ba", 0.8852, 0.8383, 0.7536], ["B", 0.4795, 0.1886, 0.6867], ["Ba", 0.4187, 0.3794, 0.8833], ["O", 0.4371, 0.5038, 0.7389], ["O", 0.3296, 0.6226, 0.9626], ["O", 0.4604, 0.2012, 0.7602], ["O", 0.702, 0.8275, 0.9647], ["O", 0.1792, 0.3687, 0.584], ["O", 0.6857, 0.3434, 0.9661], ["O", 0.0506, 0.0328, 0.5836], ["O", 0.3641, 0.1611, 0.9642], ["O", 0.2644, 0.6712, 0.884], ["B", 0.1813, 0.1074, 0.5965], ["O", 0.8719, 0.3335, 0.6226], ["O", 0.0687, 0.8796, 0.8092], ["O", 0.4811, 0.5223, 0.9658], ["O", 0.4809, 0.0229, 0.9643], ["B", 0.1681, 0.6609, 0.6974], ["O", 0.2581, 0.4038, 0.7929], ["O", 0.5527, 0.5753, 0.6546], ["O", 0.7035, 0.8833, 0.7828], ["Ba", 0.496, 0.7645, 0.6233], ["B", 0.6643, 0.286, 0.9425], ["B", 0.2458, 0.4964, 0.5965], ["Ba", 0.5015, 0.9005, 0.7073], ["O", 0.1606, 0.2032, 0.9236], ["O", 0.2208, 0.112, 0.8872], ["B", 0.7477, 0.7351, 0.595], ["Ba", 0.8512, 0.0319, 0.9276], ["Ba", 0.5106, 0.8679, 0.8581], ["O", 0.175, 0.9046, 0.7676], ["O", 0.3328, 0.8698, 0.6231], ["O", 0.4835, 0.2861, 0.67], ["O", 0.3347, 0.0058, 0.7316], ["O", 0.4091, 0.5897, 0.8658], ["O", 0.8601, 0.8515, 0.8886], ["O", 0.7015, 0.8212, 0.5847], ["O", 0.2452, 0.5077, 0.6231], ["O", 0.5755, 0.1241, 0.8293], ["O", 0.8341, 0.21, 0.5831], ["B", 0.2894, 0.927, 0.7538], ["O", 0.7495, 0.3898, 0.888], ["B", 0.2843, 0.5673, 0.8753], ["Ba", 0.8098, 0.1431, 0.8002], ["O", 0.5272, 0.4965, 0.5827], ["B", 0.5915, 0.4336, 0.5946], ["B", 0.3306, 0.8932, 0.5971], ["O", 0.6077, 0.4539, 0.622], ["B", 0.8545, 0.4986, 0.7736], ["O", 0.9274, 0.4405, 0.7753], ["B", 0.5661, 0.807, 0.7824], ["B", 0.8141, 0.0966, 0.869], ["B", 0.5225, 0.6425, 0.7439], ["B", 0.8806, 0.3353, 0.9551], ["O", 0.7254, 0.5989, 0.8903], ["Ba", 0.2954, 0.3382, 0.6508], ["O", 0.1761, 0.4186, 0.8759], ["O", 0.8909, 0.6682, 0.7137], ["B", 0.8628, 0.4095, 0.9059], ["O", 0.3174, 0.6257, 0.5835], ["O", 0.9659, 0.4667, 0.5836], ["Ba", 0.1775, 0.4811, 0.7487], ["O", 0.9019, 0.56, 0.912], ["Ba", 0.9234, 0.1014, 0.6184], ["Ba", 0.5688, 0.168, 0.6294], ["Ba", 0.1651, 0.6768, 0.928], ["B", 0.1794, 0.0965, 0.9119], ["B", 0.9885, 0.1739, 0.7358], ["O", 0.7933, 0.0366, 0.845], ["O", 0.1756, 0.1344, 0.6222], ["B", 0.7893, 0.5248, 0.8958], ["O", 0.479, 0.2873, 0.8342], ["O", 0.9818, 0.4015, 0.899], ["B", 0.4309, 0.1521, 0.7361], ["O", 0.0115, 0.2011, 0.7609], ["O", 0.935, 0.0485, 0.7216], ["O", 0.2032, 0.8317, 0.5841], ["O", 0.7249, 0.7375, 0.9259], ["O", 0.6986, 0.0057, 0.6519], ["B", 0.2083, 0.3118, 0.9415], ["Ba", 0.6193, 0.5168, 0.7008], ["B", 0.1673, 0.8796, 0.7955], ["O", 0.1493, 0.2959, 0.965], ["O", 0.9348, 0.1179, 0.673], ["B", 0.3752, 0.8556, 0.7896]]}, "definitions": "The barrier for holes is the channel's valence edge less the insulator's, and that for electrons is the insulator's conduction edge less the channel's. By our own rule, the glass's valence edge passes over one filled level for every 20 anions, which in oxides usually puts it 0.2 to 0.7 eV under the highest, and with nitrogen can put it further. Its conduction edge passes over up to as many empty levels that are spread over fewer than ten atoms.", "run_times": ["r²SCAN and HSE06 on the channel's crystal (4 atoms): 11 s on 16 vCPUs (Intel Xeon).", "melt, quench and vibrations of the glass with PET-MAD, 6 runs (115 atoms): 1,109 to 2,921 s each on 4 vCPUs (AMD EPYC, Intel Xeon).", "r²SCAN relaxation of the glass in the DFT code, 6 runs (115 atoms): 642 to 1,102 s each on 16 vCPUs (AMD EPYC, Intel Xeon).", "levels of the glass in the DFT code, once with HSE06 and twice with dielectric-dependent PBE0, 6 runs (115 atoms): 275 to 688 s each on 16 vCPUs (AMD EPYC, Intel Xeon).", "melt and quench of the insulator on the channel with PET-MAD, 10 runs (299 atoms): 815 to 1,498 s each on 16 vCPUs (AMD EPYC, Intel Xeon).", "r²SCAN relaxation of the stack in the DFT code, 10 runs (389 atoms): 506 to 1,029 s each on 16 vCPUs (AMD EPYC, Intel Xeon)."]}